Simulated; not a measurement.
{"formula": "NbRhPdCu", "space_group": "I-4m2", "property": "electric field gradients and quadrupole couplings", "method": {"name": "r²SCAN", "program": "our DFT code", "known_error": "In our tests on 74 crystals, 83 quadrupole couplings of various elements lay typically 10% from the measured ones, and within 25% four times in five, though small ones can be far off."}, "notes": ["The gradients are for atoms at rest. Vzz is the tensor's principal value of largest size. A coupling is the size of eQVzz/h, for the isotope's tabulated quadrupole moment Q (Stone, IAEA, INDC(NDS)-0833, 2021).", "The gradient at Pd is what is left of large parts that cancel. In our repeats of gradients over 0.3 × 10²¹ V/m² that passed our other checks, our DFT code's and VASP's sizes differed by over a quarter at 3 of 36 sites of Pd and 12 of 55 of Pt."], "caution": "Some of these results are doubtful; see the notes after them.", "values": {"sites": {"Nb": {"Vzz_1e21_V_per_m2": -2.0, "asymmetry": 0.0, "isotope": "93Nb", "quadrupole_coupling_size_MHz": 15.5, "highest_NQR_line_MHz": 2.58}, "Rh": {"Vzz_1e21_V_per_m2": 1.74, "asymmetry": 0.0}, "Pd": {"Vzz_1e21_V_per_m2": 3.48, "asymmetry": 0.0, "isotope": "105Pd", "quadrupole_coupling_size_MHz": 55.6, "highest_NQR_line_MHz": 16.7}, "Cu": {"Vzz_1e21_V_per_m2": -3.6, "asymmetry": 0.0, "Vzz_axis": "along c", "isotope": "63Cu", "quadrupole_coupling_size_MHz": 19.1, "highest_NQR_line_MHz": 9.56}}}, "structure": {"cell": {"a": 3.926, "c": 7.452}, "sites": [["Nb", "2a", 0, 0, 0], ["Rh", "2c", 0, 0.5, 0.25], ["Pd", "2d", 0, 0.5, 0.75], ["Cu", "2b", 0, 0, 0.5]], "relaxed_in": "r²SCAN", "starting_structure": "a calculated one from the Alexandria database"}, "ground_state": {"method": "r²SCAN", "program": "our DFT code", "energy_above_hull_meV_per_atom": 0, "magnetic_order": "none"}, "notes_on_the_results": {"notes": ["By Löwdin's projections, Cu's d orbitals hold 9.69 electrons, and dxy + dx²−y² − (dxz + dyz)/2 − dz² is −0.05, with z along the axis of Vzz. These counts move charge from anions to cations, so they compare only between sites with like neighbours, and to about 0.03 electron. A positive imbalance makes Vzz more positive, but uneven p orbitals, which aren't counted, often outweigh it.", "At Nb, Rh and Pd, a coarser mesh of k-points may change the gradient by up to a quarter, or by 0.04 × 10²¹ V/m² where it is small."]}, "run_times": {"this_property": ["Our DFT code, r²SCAN single point with electric field gradients (4 atoms, 18,000 k-points): 31 s on 16 vCPUs (AMD EPYC).", "Our DFT code, r²SCAN single point with electric field gradients (4 atoms, 6,912 k-points): 37 s on 4 vCPUs (AMD EPYC).", "Our DFT code, r²SCAN single point (4 atoms, 3,456 k-points): 35 s on 4 vCPUs (AMD EPYC).", "Together these used 13 vCPU-minutes."]}}